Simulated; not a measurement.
{"formula": "NH4Be2(BO3)F2", "space_group": "R3", "property": "orbital make-up of the electronic states", "method": {"name": "r²SCAN+rVV10, with Löwdin's projections of the states", "program": "our DFT code", "known_error": "In our tests on 61 crystals, our DFT code and VASP agreed within 0.05 eV on a centre and 1 point on a share nine times in ten, but another choice of orbitals often changes a share by 10 to 60% of itself, and typically moves a centre by 0.1 eV, or by 0.3 for an early metal's d and 0.7 for a metal's p."}, "notes": ["Our DFT code projects the states on free atoms' orbitals, made orthogonal by Löwdin's method, and our own script averages over energy, so counts and shares are approximate.", "A shell's centre is the mean energy of the middle 80% of its filled states, over all its element's atoms, and its marks are the means around their 10% and 90% points. Its count includes its share of the bonds, so a formally empty shell has one too.", "What a shell has below the lowest energy that is counted, as in the 2s bands of N, O and F, is left out, so its count can be short.", "Energies are from the valence-band top, and states are counted down to −12 eV. A shell may have gaps between its marks, so its centre is a mean and needn't be a level. Weight in a distant band can pull a mark far out, and the centre too.", "The shares of the highest filled and the lowest empty state are means over any states that are degenerate with them. Those within 0.3 eV can differ, since a flatter band nearby can outweigh that state.", "The remaining notes are on the crystal's structure and ground state.", "The gap in r²SCAN+rVV10 is typically 20 to 30% too narrow, by our tests."], "caution": "Some of these results are doubtful; see the notes after them.", "structure": {"cell": {"a": 4.439, "c": 18.847}, "sites": [["N", "3a", 0, 0, 0], ["H", "3a", 0, 0, 0.0538], ["H", "9b", 0.08, 0.5424, 0.6493], ["Be", "3a", 0, 0, 0.1939], ["Be", "3a", 0, 0, 0.8011], ["B", "3a", 0, 0, 0.4986], ["O", "9b", 0.025, 0.6679, 0.1653], ["F", "3a", 0, 0, 0.2762], ["F", "3a", 0, 0, 0.7213]], "relaxed_in": "r²SCAN+rVV10", "starting_structure": "a calculated one from the Open Quantum Materials Database"}, "values": {"filled_shells": {"N 2p": {"electrons_per_atom": 4.2, "centre_eV": -5.96, "lower_mark_eV": -6.2, "upper_mark_eV": -3.6}, "H 1s": {"electrons_per_atom": 0.4, "centre_eV": -6.07, "lower_mark_eV": -6.2, "upper_mark_eV": -5.6}, "B 2p": {"electrons_per_atom": 1.1, "centre_eV": -3.99, "lower_mark_eV": -5.7, "upper_mark_eV": -1.5}, "O 2p": {"electrons_per_atom": 5.0, "centre_eV": -2.64, "lower_mark_eV": -5.9, "upper_mark_eV": -0.3}, "F 2p": {"electrons_per_atom": 5.7, "centre_eV": -1.85, "lower_mark_eV": -3.8, "upper_mark_eV": -0.5}}, "shares_within_0.3_eV_of_the_valence_band_top_percent": {"O 2p": 67, "F 2p": 30, "the rest": 2}, "shares_within_0.3_eV_of_the_conduction_band_bottom_percent": {"H 1s": 26, "O 2p": 1, "F 2p": 1, "the rest": 72}, "shares_of_the_highest_filled_state_percent": {"O 2p": 84, "F 2p": 15, "the rest": 1}, "shares_of_the_lowest_empty_state_percent": {"H 1s": 28, "the rest": 71}}, "ground_state": {"method": "r²SCAN+rVV10", "program": "our DFT code", "energy_above_hull_meV_per_atom": 0, "magnetic_order": "none"}, "notes_on_the_results": {"notes": ["The rest of the states lies in shells that aren't named, such as most elements' outer s, or in no orbital, as between the atoms. At the conduction-band bottom it is so large that the named shells are a poor description."]}, "run_times": {"this_property": ["Our DFT code, r²SCAN+rVV10 single point with density of states (13 atoms, 7×7×7 k-mesh, 15×15×15 k-mesh for the density of states): 23 s on 16 vCPUs (AMD EPYC)."]}}